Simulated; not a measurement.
{"formula": "Cr3NiIr4", "space_group": "I4/mmm", "property": "altermagnetism and spin splitting", "method": {"name": "r²SCAN", "program": "dft", "known_error": "Its classing of a given order agreed with a second analysis for all 137 antiferromagnets in our tests, so it is as sure as the calculated order and structure."}, "notes": ["The values leave out spin–orbit coupling.", "The remaining notes are on the crystal's structure and ground state.", "r²SCAN puts the magnetic metals Cr, Fe and Co too low in energy beside many of their compounds, so one that has been made can seem unstable, most of all where that element is among its competing phases.", "r²SCAN can give a metal moments that are too large, or that the real one lacks, and can choose the wrong order.", "r²SCAN's large moments on Cr made several metals' volumes over 5% too large in our tests."], "structure": {"cell": {"a": 3.8, "c": 14.676}, "sites": [["Cr", "2a", 0, 0, 0], ["Cr", "4e", 0, 0, 0.2507], ["Ni", "2b", 0, 0, 0.5], ["Ir", "8g", 0, 0.5, 0.1227]], "relaxed_in": "r²SCAN", "starting_structure": "a calculated one from the Alexandria database"}, "values": {"is_altermagnet": false, "largest_spin_moment_within_a_sphere_μB": 2.54}, "ground_state": {"method": "r²SCAN", "program": "dft", "energy_above_hull_meV_per_atom": 26, "magnetic_order": "antiferromagnetic"}, "notes_on_the_results": {"notes": ["In the calculated order, spins are opposed in all of the Cr2–Cr2 pairs at 2.69 Å and in none of the Cr1–Cr2 pairs at 3.68 Å. An element's sites are numbered as they come in the structure. The real crystal's pattern can be another.", "It isn't an altermagnet, since a translation takes one spin's atoms to the other's, which makes the two spins' bands the same at every k-point. None of the orders that were searched is one."]}}